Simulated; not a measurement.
{"formula": "Zn3Mn9O16", "space_group": "P-4m2", "property": "electric field gradients and quadrupole couplings", "method": {"name": "r²SCAN+U (U = 1.7 eV on Mn)", "program": "dft", "known_error": "In our tests on 74 crystals, none a known magnet or with a U, 83 quadrupole couplings lay typically 10% from the measured ones, but small ones can be far off, and in four salts with nearly degenerate d orbitals Fe's Mössbauer splittings were mostly 1.6 to 3 times too large."}, "notes": ["The gradients are for atoms at rest. Vzz is the tensor's principal value of largest size. A coupling is the size of eQVzz/h, for the isotope's tabulated quadrupole moment Q (Stone, IAEA, INDC(NDS)-0833, 2021). A site's number counts its element's sites in the structure's order.", "The remaining notes are on the crystal's structure and ground state.", "In our tests on oxides, the gap in r²SCAN with a U missed measured ones by 0.5 eV on average, and was about as often too wide as too narrow.", "r²SCAN+U can choose the wrong magnetic order, or give one to a crystal that really has none."], "caution": "The crystal's structure or ground state is in some doubt; see the notes after the results.", "values": {"sites": {"Zn1": {"Vzz_1e21_V_per_m2": -0.93, "asymmetry": 0.35, "isotope": "67Zn", "quadrupole_coupling_size_MHz": 2.75, "highest_NQR_line_MHz": 0.805}, "Zn2": {"Vzz_1e21_V_per_m2": -1.21, "asymmetry": 0.38, "isotope": "67Zn", "quadrupole_coupling_size_MHz": 3.58, "highest_NQR_line_MHz": 1.05}, "Mn1": {"Vzz_1e21_V_per_m2": -1.9, "asymmetry": 0.19, "Vzz_axis": "along c", "isotope": "55Mn", "quadrupole_coupling_size_MHz": 15.2, "highest_NQR_line_MHz": 4.52}, "Mn2": {"Vzz_1e21_V_per_m2": -1.79, "asymmetry": 0.79, "isotope": "55Mn", "quadrupole_coupling_size_MHz": 14.2, "highest_NQR_line_MHz": 3.9}, "Mn3": {"Vzz_1e21_V_per_m2": 1.95, "asymmetry": 0.1, "Vzz_axis": "at right angles to c", "isotope": "55Mn", "quadrupole_coupling_size_MHz": 15.6, "highest_NQR_line_MHz": 4.67}, "O1": {"Vzz_1e21_V_per_m2": -3.51, "asymmetry": 0.59, "isotope": "17O", "quadrupole_coupling_size_MHz": 2.17, "highest_NQR_line_MHz": 0.614}, "O2": {"Vzz_1e21_V_per_m2": -3.63, "asymmetry": 0.54, "isotope": "17O", "quadrupole_coupling_size_MHz": 2.25, "highest_NQR_line_MHz": 0.642}, "O3": {"Vzz_1e21_V_per_m2": -2.87, "asymmetry": 0.31, "isotope": "17O", "quadrupole_coupling_size_MHz": 1.78, "highest_NQR_line_MHz": 0.524}, "O4": {"Vzz_1e21_V_per_m2": -3.76, "asymmetry": 0.57, "isotope": "17O", "quadrupole_coupling_size_MHz": 2.33, "highest_NQR_line_MHz": 0.661}}}, "structure": {"cell": {"a": 5.735, "c": 9.323}, "sites": [["Zn", "1a", 0, 0, 0], ["Zn", "2g", 0, 0.5, 0.2489], ["Mn", "1c", 0.5, 0.5, 0.5], ["Mn", "4j", 0.2489, 0, 0.3721], ["Mn", "4k", 0.2496, 0.5, 0.8763], ["O", "4j", 0.2271, 0, 0.6207], ["O", "4j", 0.2738, 0, 0.1278], ["O", "4k", 0.2222, 0.5, 0.635], ["O", "4k", 0.2742, 0.5, 0.1204]], "relaxed_in": "r²SCAN+U (U = 1.7 eV on Mn)", "starting_structure": "a calculated one from the Materials Project"}, "ground_state": {"method": "r²SCAN+U", "program": "dft", "energy_above_hull_meV_per_atom": 0, "magnetic_order": "ferrimagnetic", "kind_of_order_is_decided_in_this_method": false}, "notes_on_the_results": {"notes": ["By Löwdin's projections, Mn1's d orbitals hold 5.22 electrons, and dxy + dx²−y² − (dxz + dyz)/2 − dz² is 0.00, with z along the axis of Vzz; Mn2's d orbitals hold 5.05 electrons, and dxy + dx²−y² − (dxz + dyz)/2 − dz² is +0.17, with z along the axis of Vzz; Mn3's d orbitals hold 5.05 electrons, and dxy + dx²−y² − (dxz + dyz)/2 − dz² is +0.21, with z along the axis of Vzz. These counts move charge from anions to cations, so they compare only between sites with like neighbours, and to about 0.03 electron. A positive imbalance makes Vzz more positive, but uneven p orbitals, which aren't counted, often outweigh it.", "The gradients are those of the magnetic state, whose order, uneven filling of the orbitals or slight distortion can give a site a gradient or an asymmetry that the structure's symmetry forbids. Where it makes a site's atoms differ, the largest is given. Vzz runs from −1.79 to −1.70 at Mn2 and from −2.87 to −2.73 at O3. An NQR line leaves out the hyperfine field of that order, which would split it.", "The remaining notes are on the crystal's structure and ground state.", "The magnetic order is undecided, since most of the net moment is that of Mn spins, alone or in chains or layers, on which the other spins' couplings largely cancel, and no order was obtained that differs only in that these alternate.", "In its magnetic order, a distortion strains the crystal by up to 0.4% and shifts atoms by up to 0.01 Å, which is averaged out in the structure that is given.", "The electrons with a U may settle in several states, and this is the lowest that a search found in this cell."]}, "run_times": {"this_property": ["r²SCAN+U single point with electric field gradients (28 atoms, 128 k-points, spin-polarised): 97 s on 16 vCPUs (AMD EPYC).", "r²SCAN+U single point (28 atoms, 128 k-points, spin-polarised): 1.9 min on 16 vCPUs (AMD EPYC).", "Together these used 55 vCPU-minutes."]}}